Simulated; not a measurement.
{"series": "Core levels of the products of the adsorption of S on hydroxylated SiO₂", "what_changes": "its form and face", "about": "These values are gathered from the members' own records, and the series may have further members that aren't given here. A pair of members is compared in the methods that have both. The methods disagree on it if two put it in opposite orders, each by more than any stated margin, and it's otherwise too close to tell if one is within that margin. Signs are counted likewise. A percentage is null where the mean size is within the margin. Agreement between methods doesn't show that they're right.", "quantities": [{"quantity": "S 2p3/2 binding energy from the clean face's vacuum level, in eV", "methods_and_checks": ["Plane-wave PAW DFT in VASP 6.6.1, as the difference of total energies with and without a core hole, corrected on a surface for the hole's periodic images. Each functional takes the same structure, which r²SCAN+rVV10 in our DFT code relaxed, mostly from a learned potential's proposal. Each element's binding energies are tied to one measured line, so the functionals' agreement on their size shows little, and it's their changes between members that test them. The runs have a frozen core, and on our test molecules r²SCAN's 2p shifts of Al, Si, P and S were on average 6 to 7% larger than all-electron PySCF's, by up to 0.6 eV, and some metals' were off by as large a share or more. A small shift whose initial- and final-state parts nearly cancel can be off by a larger one. A member with unlike atoms of an element gives the sort that its note names. Unless the quantity names an element, that atom can be of another element from one member to the next, as the one that binds comes first. Outside metals each face has its own zero, its vacuum level, so a change of binding energy between faces includes that of their potentials, and spectra wouldn't show it as it stands. Members can differ in their site and coverage, and their own records have the known errors."], "members": [{"member": "α-quartz SiO₂(0001) with 9.7 geminal silanols per nm²", "note": "2p3/2 of S, bonded to O and Si of the surface; its sort is unchecked against measurements", "r²SCAN": 169.54, "HSE06": 169.64, "PBEsol": 169.51}, {"member": "α-cristobalite SiO₂(101) with 4.9 single silanols per nm²", "note": "2p3/2 of S, bonded to O and Si of the surface; its sort is unchecked against measurements", "r²SCAN": 169.55, "HSE06": 169.64, "PBEsol": 169.54}], "agreement": {"margin": 0.1, "all methods": {"on_each_member's_sign": {"agree": 2, "disagree": 0}, "on_each_pair's_order": {"agree": 0, "disagree": 0, "too_close_to_tell": 1}}, "HSE06 against r²SCAN": {"on_each_member's_sign": {"agree": 2, "disagree": 0}, "on_each_pair's_order": {"agree": 0, "disagree": 0, "too_close_to_tell": 1}, "mean_difference": 0.095, "mean_absolute_difference_as_percent_of_the_mean_size": 0.1, "mean_absolute_difference_in_changes_between_members_as_percent_of_their_mean_size": null}, "PBEsol against r²SCAN": {"on_each_member's_sign": {"agree": 2, "disagree": 0}, "on_each_pair's_order": {"agree": 0, "disagree": 0, "too_close_to_tell": 1}, "mean_difference": -0.02, "mean_absolute_difference_as_percent_of_the_mean_size": 0.0, "mean_absolute_difference_in_changes_between_members_as_percent_of_their_mean_size": null}}}, {"quantity": "shift from the substrate's own line, of a surface atom that the species has changed, in eV", "methods_and_checks": ["Plane-wave PAW DFT in VASP 6.6.1, as the difference of total energies with and without a core hole, corrected on a surface for the hole's periodic images. Each functional takes the same structure, which r²SCAN+rVV10 in our DFT code relaxed, mostly from a learned potential's proposal. Each element's binding energies are tied to one measured line, so the functionals' agreement on their size shows little, and it's their changes between members that test them. The runs have a frozen core, and on our test molecules r²SCAN's 2p shifts of Al, Si, P and S were on average 6 to 7% larger than all-electron PySCF's, by up to 0.6 eV, and some metals' were off by as large a share or more. A small shift whose initial- and final-state parts nearly cancel can be off by a larger one. A member with unlike atoms of an element gives the sort that its note names. Unless the quantity names an element, that atom can be of another element from one member to the next, as the one that binds comes first. Outside metals each face has its own zero, its vacuum level, so a change of binding energy between faces includes that of their potentials, and spectra wouldn't show it as it stands. Members can differ in their site and coverage, and their own records have the known errors."], "members": [{"member": "α-quartz SiO₂(0001) with 9.7 geminal silanols per nm²", "note": "2p3/2 of surface Si bonded to 3 O, and to S of the species; its sort is unchecked against measurements", "r²SCAN": -0.45, "HSE06": -0.41, "PBEsol": -0.41}, {"member": "α-cristobalite SiO₂(101) with 4.9 single silanols per nm²", "note": "2p3/2 of surface Si bonded to 3 O, and to S of the species; its sort is unchecked against measurements", "r²SCAN": -0.37, "HSE06": -0.33, "PBEsol": -0.34}], "agreement": {"margin": 0.1, "all methods": {"on_each_member's_sign": {"agree": 2, "disagree": 0}, "on_each_pair's_order": {"agree": 0, "disagree": 0, "too_close_to_tell": 1}}, "HSE06 against r²SCAN": {"on_each_member's_sign": {"agree": 2, "disagree": 0}, "on_each_pair's_order": {"agree": 0, "disagree": 0, "too_close_to_tell": 1}, "mean_difference": 0.04, "mean_absolute_difference_as_percent_of_the_mean_size": 9.8, "mean_absolute_difference_in_changes_between_members_as_percent_of_their_mean_size": null}, "PBEsol against r²SCAN": {"on_each_member's_sign": {"agree": 2, "disagree": 0}, "on_each_pair's_order": {"agree": 0, "disagree": 0, "too_close_to_tell": 1}, "mean_difference": 0.035, "mean_absolute_difference_as_percent_of_the_mean_size": 8.5, "mean_absolute_difference_in_changes_between_members_as_percent_of_their_mean_size": null}}}]}